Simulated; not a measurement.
{"formula": "Fe4Pd4Pt", "space_group": "I4/mmm", "property": "orbital make-up of the electronic states", "method": {"name": "r²SCAN, with Löwdin's projections of the states", "program": "our DFT code", "known_error": "In our tests on 61 crystals, our DFT code and VASP agreed within 0.05 eV on a centre and 1 point on a share nine times in ten, but another choice of orbitals often changes a share by 10 to 60% of itself, and typically moves a centre by 0.1 eV, or by 0.3 for an early metal's d and 0.7 for a metal's p."}, "notes": ["Our DFT code projects the states on free atoms' orbitals, made orthogonal by Löwdin's method, and our own script averages over energy, so counts and shares are approximate.", "A shell's centre is the mean energy of the middle 80% of its filled states, over all its element's atoms, and its marks are the means around their 10% and 90% points. Its count includes its share of the bonds, so a formally empty shell has one too.", "Energies are from the Fermi level, and states are counted down to −12 eV. A shell may have gaps between its marks, so its centre is a mean and needn't be a level. Weight in a distant band can pull a mark far out, and the centre too.", "Densities of states are of both spins, and are converged to about 5%, except beside narrow peaks and in dips. Those at the Fermi level are averaged over about 0.1 eV, so beside a steep edge they take in its tail.", "The rest of the states lies in shells that aren't named, such as most elements' outer s, or in no orbital, as between the atoms. Most metals' empty p shells aren't projected on, so their neighbours' counts and shares take in part of that weight.", "These states are calculated without spin–orbit coupling, which would split Pt 5d.", "The remaining notes are on the crystal's structure and ground state.", "r²SCAN puts the magnetic metals Cr, Fe and Co too low in energy beside many of their compounds, so one that has been made can seem unstable, most of all where that element is among its competing phases.", "r²SCAN can give a metal moments that are too large, or that the real one lacks, and can choose the wrong order."], "values": {"filled_shells": {"Fe 3d": {"electrons_per_atom": 6.5, "centre_eV": -3.57, "lower_mark_eV": -5.5, "upper_mark_eV": -1.2}, "Pd 4d": {"electrons_per_atom": 9.3, "centre_eV": -3.42, "lower_mark_eV": -5.6, "upper_mark_eV": -1.4}, "Pt 5d": {"electrons_per_atom": 9.1, "centre_eV": -3.47, "lower_mark_eV": -5.7, "upper_mark_eV": -1.3}}, "states_at_the_fermi_level_per_eV_per_atom": 0.77, "mean_states_per_eV_per_atom_in_ranges_from_the_fermi_level": {"−1.5 to 0 eV": 0.73, "−0.3 to 0 eV": 0.53, "0 to 0.3 eV": 1.16, "0 to 1.5 eV": 0.92}, "shares_at_the_fermi_level_percent": {"Fe 3d": 62, "Pd 4d": 17, "Pt 5d": 5, "the rest": 16}, "states_at_the_fermi_level_per_eV_per_atom_of_its_element": {"Fe 3d": 1.07, "Pd 4d": 0.29, "Pt 5d": 0.38}}, "structure": {"cell": {"a": 7.912, "c": 4.01}, "sites": [["Fe", "8i", 0.3375, 0, 0], ["Pd", "8h", 0.3291, 0.3291, 0], ["Pt", "2a", 0, 0, 0]], "relaxed_in": "r²SCAN", "starting_structure": "a calculated one from the Alexandria database"}, "ground_state": {"method": "r²SCAN", "program": "our DFT code", "energy_above_hull_meV_per_atom": 65, "magnetic_order": "ferromagnetic"}, "notes_on_the_results": {"notes": ["Within 1.5 eV of the Fermi level the density of states, per eV and atom and averaged over about 0.1 eV, is highest (1.54) at the lower end of that range. Within 1.5 eV of the Fermi level it is lowest (0.48) at −0.20 eV."]}, "run_times": {"this_property": ["Our DFT code, r²SCAN single point with density of states (9 atoms, 10×10×10 k-mesh, 18×18×18 k-mesh for the density of states, spin-polarised): 2.2 min on 16 vCPUs (Intel Xeon)."]}}